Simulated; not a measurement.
{"formula": "TlBiTe2", "space_group": "R-3m", "property": "an insulator's gap by self-consistent GW, with excitons in the screening", "method": {"name": "QSGW with the vertex, starting from the crystal as relaxed in r²SCAN+rVV10", "program": "VASP 6.6.1; our DFT code", "as_run": ["QSGW with the vertex, by VASP on top of our DFT code's G₀W₀, on the structure that r²SCAN+rVV10 relaxed in our DFT code, without spin–orbit coupling or phonons. Starting from HSE06, the levels and orbitals are iterated in both G and the screening, first plainly and then with the attraction between electrons and holes in the screening."], "by_quantity": ["band gap, least direct gap: QSGW with the vertex"], "in_general": "Quasiparticle self-consistent GW, with a vertex that adds the attraction between electrons and holes to its screening, and so removes most of plain QSGW's excess. A like method missed measured gaps by 0.3 eV on average over 101 crystals (Großmann and colleagues, 2025). Spin–orbit coupling and phonons, which both narrow gaps, are left out. Our DFT code calculates the first step and VASP the further cycles. Our own scripts extrapolate the first step in plane waves and k-points, add the cycles' change, corrected for their coarse mesh, and interpolate onto denser bands."}, "notes": ["QSGW with the vertex, by VASP on top of our DFT code's G₀W₀, on the structure that r²SCAN+rVV10 relaxed in our DFT code, without spin–orbit coupling or phonons. Starting from HSE06, the levels and orbitals are iterated in both G and the screening, first plainly and then with the attraction between electrons and holes in the screening.", "The attraction between electrons and holes makes the electrons screen more strongly, and that is what narrows the gap."], "caution": "Some of these results are doubtful; see the notes after them.", "structure": {"cell": {"a": 4.522, "c": 23.504}, "sites": [["Tl", "3a", 0, 0, 0], ["Bi", "3b", 0, 0, 0.5], ["Te", "6c", 0, 0, 0.242]], "relaxed_in": "r²SCAN+rVV10", "starting_structure": "a calculated one from the Materials Project"}, "values": {"band_gap_by_QSGW_with_the_vertex_in_eV": 0.74, "least_direct_gap_by_QSGW_with_the_vertex_in_eV": 0.74}, "notes_on_the_results": {"notes": ["Band gap by QSGW with the vertex: 0.74 eV, direct, at Γ. Other k-points, in another valley or along a flat band, lie so near an edge in energy that whether the gap is direct is too close to tell. Taken at face value, the valence band is 0.02 eV lower at a point near k = (0.13, 0, 1.15) than at Γ. Here k is in the reciprocal axes of the conventional cell.", "Between the two edge states HSE06 gives a gap of 0.67 eV, one step of GW from it gives 0.80, QSGW gives 0.80 and QSGW with the vertex gives 0.74.", "Spin–orbit coupling on Bi, Te and Tl can narrow the gap by tenths of an eV or more where their p or d states form a band edge, above all a degenerate one. It leaves r²SCAN with a least direct gap of 0.24 eV, too narrow to rule out an inversion of the bands, so its effect isn't estimated."], "on_the_method": {"caveats": ["Spin–orbit coupling on Bi, Te and Tl can narrow the gap by tenths of an eV or more where their p or d states form a band edge, above all a degenerate one. It leaves r²SCAN with a least direct gap of 0.24 eV, too narrow to rule out an inversion of the bands, so its effect isn't estimated.", "The vertex's step is from 16 k-points, with 15 filled bands and 41 empty ones. The numerical error is about ±0.09 eV, its largest part from the first step's extrapolations."], "uncertainty_of_the_calculation": {"band gap": "0.09 eV"}}}, "run_times": {"this_calculation": ["Our DFT code, G₀W₀@HSE06 quasiparticle energies with their ground state (4 atoms, 49 k-points, 345 bands, 100 eV screening cutoff): 59 s on 4 vCPUs (AMD EPYC).", "Our DFT code, G₀W₀@HSE06 quasiparticle energies with their ground state (4 atoms, 108 k-points, 345 bands, 100 eV screening cutoff): 36 s on 16 vCPUs (Intel Xeon).", "Our DFT code, G₀W₀@r²SCAN quasiparticle energies with their ground state, 4 runs (4 atoms, 4 k-points): from 10 s (345 bands, 100 eV screening cutoff) to 47 s (1,359 bands, 260 eV screening cutoff) on 4 vCPUs (AMD EPYC), summing to 89 s.", "Our DFT code, r²SCAN+rVV10 single point with band energies (4 atoms, 196 k-points, bands at 21 k-points): 9 s on 4 vCPUs (AMD EPYC).", "Our DFT code, r²SCAN single point, 2 runs (4 atoms): 7 s (64 k-points) and 10 s (256 k-points) on 4 vCPUs (AMD EPYC).", "Our DFT code, r²SCAN single point with band energies, 5 runs (4 atoms): from 5 s (196 k-points, bands at 11 k-points) to 15 s (196 k-points, bands at 98 k-points) on 4 vCPUs (AMD EPYC), summing to 37 s.", "Our DFT code, r²SCAN+SOC single point with band energies (4 atoms, 108 k-points, with a search for the band edges over many further k-points): 28 s on 16 vCPUs (AMD EPYC).", "Our DFT code, r²SCAN+SOC single point with band energies (4 atoms, 108 k-points, bands at 7 k-points): 8 s on 4 vCPUs (AMD EPYC)."]}}